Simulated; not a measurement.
{"material": "amorphous B₅₉N₄₁ at 3.486 g/cm³", "family": "covalent amorphous films", "design": {"base": "B", "second": "N", "second_percent": 41, "third": null, "third_percent": 0, "fourth": null, "fourth_percent": 0, "packing": 103}, "nominal_atomic_percent": {"B": 59.0, "N": 41.0}, "method": "One cell of this glass, which learned potentials quenched from the melt and DFT then relaxed. One cell's values scatter about the glass's. Springs hindered gas molecules from forming while it was hot, and where there is Si they also hinder any O from bonding to C or H. The density is an input. So fast a quench leaves far more dangling bonds than a real film has, and the composition may really crystallise or unmix. VASP then calculated the cells in r²SCAN+rVV10 at one k-point, without spin. A cell counts as relaxed if no force is over 0.15 eV/Å. A learned potential proposes how the ions follow a strain or a field, and directions in which it slides are pinned. That can leave one cell's modulus a fifth too high. The moduli are Voigt's averages, an upper bound. Neighbours are counted within 0.4 Å of the sum of their covalent radii but not across four-membered rings, and their means are over the atoms other than hydrogen. The mean bond length averages each kind of bond's median, and leaves out bonds to hydrogen. The formation energy is from the elements' crystals and molecules, whose runs had their own cutoff and k-meshes, with no correction. The electrons' responses are plain r²SCAN's. The spectrum is of independent electrons on a finer mesh, with the empty bands raised by HSE06's shift. The index is at 633 nm, from ε∞ in a finite field, with that spectrum's dispersion. A defect's absorption can pull a cell's index below √ε∞.", "check_against_measurements": {"summary": "Against measurements on deposited films, at their measured densities, this method's mean error, and its root-mean-square error in a change, were: Young's modulus 15% high and 31% (9 cases, and 4 with no value); index 31% high and 76% (10 cases, and 7 with no value); dielectric constant κ 4% low and 23% (13 cases, and 1 with no value). Over amorphous materials of all sorts, they were 1% high and 2% for 50 bond lengths, and 1% high and 13% for 53 coordination numbers. The index did no better than predicting no change. No formation energy or thermal conductivity was compared.", "properties": {"Young's modulus": {"bar": "missed, with an error in a change of 31%, against a bar of 22% and 143% for predicting no change", "least_change_taken_as_resolved": "37%"}, "dielectric constant κ": {"bar": "missed, with an error in a change of 23%, against a bar of 15% and 40% for predicting no change", "least_change_taken_as_resolved": "27%"}, "mean bond length": {"bar": "missed, with an error in a change of 2.7% among films, against a bar of 2% and 22% for predicting no change", "least_change_taken_as_resolved": "4%"}, "mean coordination number": {"bar": "missed, with an error in a change of 13% (15% among films), against a bar of 10% and 69% for predicting no change", "least_change_taken_as_resolved": "17%"}}, "failed": {"refractive index": "an error in a change of 76%, against a bar of 3.5% and 18% for predicting no change"}}, "atoms_in_the_cell": {"B": 59, "N": 41}, "density_g_per_cm3": 3.486, "youngs_modulus_gpa": 780.549, "mean_coordination": 4.36, "mean_bond_length_angstrom": 1.577, "formation_energy_ev_per_atom": -0.608, "pressure_gpa": 40.497, "static_dielectric_constant": 9.148, "refractive_index": 2.719, "bulk_modulus_gpa": 440.465, "shear_modulus_gpa": 323.974, "electronic_dielectric_constant": 6.373, "hse06_gap_between_levels_at_gamma_ev": 2.075, "failures": [], "structure_from_the_learned_potential": {"cubic_cell_side_angstrom": 8.327, "positions_angstrom": {"B": [[1.212, 3.686, 3.389], [6.959, 0.514, 4.067], [4.333, 8.275, 7.494], [5.067, 5.722, 2.552], [2.849, 2.927, 4.807], [5.692, 3.898, 1.068], [7.65, 0.407, 0.586], [4.347, 7.924, 3.458], [6.598, 3.894, 4.612], [4.257, 4.798, 4.717], [2.865, 1.221, 2.467], [3.864, 2.74, 7.168], [0.996, 1.345, 4.469], [0.524, 3.21, 5.875], [1.419, 5.871, 1.376], [0.438, 3.313, 8.313], [5.945, 6.652, 4.628], [3.414, 2.495, 0.416], [7.379, 2.636, 5.411], [0.878, 1.049, 7.162], [1.866, 7.506, 3.354], [8.23, 2.736, 1.472], [7.1, 4.358, 3.198], [7.305, 5.602, 4.477], [1.139, 4.597, 7.637], [6.609, 4.763, 8.18], [5.113, 5.976, 6.764], [2.804, 5.837, 3.296], [3.512, 3.672, 2.542], [7.255, 5.84, 1.775], [4.312, 5.029, 0.497], [4.791, 1.554, 3.851], [2.586, 6.454, 7.54], [2.21, 3.278, 7.728], [4.915, 0.374, 5.013], [7.666, 5.473, 6.095], [6.543, 1.835, 7.557], [6.709, 7.276, 2.447], [6.869, 7.894, 6.64], [1.711, 2.911, 1.09], [0.436, 5.745, 3.468], [5.459, 0.89, 1.722], [4.962, 2.189, 5.398], [0.211, 7.123, 4.176], [5.871, 2.195, 0.667], [5.896, 6.953, 0.437], [1.798, 5.186, 5.426], [0.895, 7.405, 5.71], [4.766, 1.473, 8.117], [5.505, 3.702, 6.452], [3.53, 7.325, 1.311], [3.321, 4.246, 6.852], [7.177, 2.511, 3.592], [1.775, 0.376, 0.145], [3.44, 6.965, 5.401], [2.817, 0.834, 5.925], [0.118, 6.71, 8.172], [0.379, 0.316, 2.274], [7.048, 3.186, 0.268]], "N": [[0.628, 4.651, 6.233], [6.244, 4.939, 6.821], [4.662, 6.268, 1.201], [7.749, 7.952, 3.222], [3.816, 5.441, 7.516], [2.388, 6.641, 2.09], [4.112, 3.705, 1.154], [3.468, 2.108, 5.881], [3.584, 2.34, 3.397], [6.186, 2.383, 6.287], [1.408, 5.856, 8.263], [6.268, 8.084, 5.202], [3.877, 8.248, 6.001], [5.483, 6.949, 3.27], [2.167, 6.525, 6.062], [7.525, 0.726, 7.436], [4.704, 6.084, 5.36], [3.038, 7.721, 8.245], [0.559, 7.877, 0.794], [0.285, 5.597, 2.087], [3.969, 4.949, 3.249], [4.027, 0.222, 2.139], [3.129, 7.164, 4.014], [8.071, 1.375, 1.566], [1.423, 2.766, 4.609], [8.059, 6.911, 6.683], [2.08, 3.719, 2.209], [6.053, 1.484, 3.126], [3.029, 4.32, 5.427], [6.365, 8.108, 1.227], [1.012, 2.511, 7.13], [5.197, 3.726, 4.991], [7.858, 1.524, 4.54], [1.602, 5.098, 3.963], [7.138, 6.027, 0.355], [1.403, 0.552, 5.764], [6.175, 4.779, 2.2], [2.395, 1.562, 1.089], [8.133, 3.374, 2.815], [1.592, 0.626, 3.168], [5.539, 7.3, 7.385]]}}, "structure_relaxed_by_dft": {"cubic_cell_side_angstrom": 8.327, "positions_angstrom": {"B": [[1.24, 3.701, 3.393], [6.95, 0.517, 4.085], [4.311, 8.245, 7.48], [5.079, 5.736, 2.568], [2.853, 2.937, 4.812], [5.738, 3.938, 1.118], [7.647, 0.4, 0.596], [4.304, 7.921, 3.45], [6.697, 4.026, 4.557], [4.268, 4.824, 4.704], [2.828, 1.207, 2.468], [3.851, 2.7, 7.17], [1.015, 1.323, 4.468], [0.523, 3.214, 5.843], [1.517, 5.455, 1.482], [0.363, 3.289, 8.285], [5.955, 6.665, 4.626], [3.348, 2.518, 0.422], [7.377, 2.638, 5.347], [0.859, 1.035, 7.158], [1.816, 7.457, 3.344], [8.221, 2.726, 1.452], [7.465, 4.61, 2.952], [7.325, 5.647, 4.491], [1.093, 4.565, 7.637], [6.506, 4.759, 8.211], [5.112, 5.974, 6.757], [2.826, 5.85, 3.318], [3.53, 3.709, 2.508], [7.232, 5.972, 1.785], [4.462, 5.014, 0.459], [4.758, 1.551, 3.811], [2.578, 6.401, 7.588], [2.238, 3.243, 7.685], [4.91, 0.408, 5.038], [7.679, 5.46, 6.11], [6.55, 1.867, 7.538], [6.684, 7.318, 2.458], [6.86, 7.892, 6.673], [1.706, 2.952, 1.017], [0.529, 5.881, 3.504], [5.403, 0.871, 1.734], [4.966, 2.223, 5.343], [0.186, 7.177, 4.237], [5.749, 2.195, 0.657], [5.883, 6.97, 0.445], [1.82, 5.186, 5.441], [0.887, 7.409, 5.753], [4.744, 1.432, 8.043], [5.536, 3.718, 6.382], [3.488, 7.267, 1.319], [3.362, 4.235, 6.852], [7.209, 2.443, 3.571], [1.748, 0.349, 0.157], [3.427, 6.966, 5.424], [2.809, 0.833, 5.953], [0.132, 6.653, 8.235], [0.365, 0.32, 2.277], [7.004, 3.143, 0.317]], "N": [[0.65, 4.647, 6.218], [6.264, 4.924, 6.814], [4.666, 6.27, 1.211], [7.73, 7.98, 3.249], [3.842, 5.422, 7.52], [2.348, 6.559, 2.098], [4.181, 3.656, 1.151], [3.48, 2.106, 5.855], [3.551, 2.374, 3.373], [6.175, 2.383, 6.241], [1.408, 5.76, 0.012], [6.25, 8.111, 5.218], [3.873, 8.251, 6.008], [5.458, 6.986, 3.287], [2.166, 6.515, 6.101], [7.508, 0.737, 7.439], [4.708, 6.101, 5.36], [3.02, 7.694, 8.262], [0.533, 7.844, 0.809], [0.205, 5.527, 2.173], [3.972, 4.964, 3.242], [3.99, 0.212, 2.144], [3.103, 7.171, 4.031], [8.066, 1.372, 1.577], [1.443, 2.758, 4.582], [8.062, 6.896, 6.725], [2.063, 3.893, 2.097], [6.025, 1.507, 3.108], [3.06, 4.321, 5.431], [6.328, 8.148, 1.227], [0.986, 2.491, 7.105], [5.259, 3.772, 4.904], [7.873, 1.52, 4.525], [1.607, 5.106, 3.982], [7.114, 6.012, 0.374], [1.409, 0.552, 5.769], [6.171, 4.732, 2.287], [2.373, 1.589, 1.12], [8.147, 3.334, 2.834], [1.584, 0.593, 3.172], [5.529, 7.29, 7.386]]}}, "run_times": ["melt and quenches on learned NEPs in LAMMPS, and an anneal on PET-MAD-S 1.6, 6 runs (100 atoms): 6,268 to 6,627 s each on 4 vCPUs (AMD EPYC).", "r²SCAN+rVV10 relaxation in VASP, 3 runs (100 atoms): 311 to 751 s each on 16 vCPUs (AMD EPYC, Intel Xeon).", "r²SCAN response to a field in VASP, 3 runs (100 atoms): 293 to 571 s each on 16 vCPUs (AMD EPYC, Intel Xeon).", "r²SCAN+rVV10 force constants in VASP, 3 runs (100 atoms): 359 to 750 s each on 16 vCPUs (AMD EPYC, Intel Xeon).", "r²SCAN+rVV10 elastic constants in VASP, 3 runs (100 atoms): 509 to 728 s each on 16 vCPUs (AMD EPYC, Intel Xeon).", "HSE06 levels in VASP, 3 runs (100 atoms): 37 to 58 s each on 16 vCPUs (AMD EPYC, Intel Xeon).", "r²SCAN optical spectrum in VASP, 3 runs (100 atoms): 115 to 197 s each on 16 vCPUs (AMD EPYC, Intel Xeon)."]}